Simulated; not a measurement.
{"series": "Core levels after a step on hydroxylated monoclinic ZrO₂(-111), with 4.5 bridging OH per nm²: first a precursor of Hf binds at O–H and loses NMe₂ as HNMe₂; and in this step H₂O replaces the grafted group's NMe₂ with OH, releasing HNMe₂", "what_changes": "the rest of the precursor", "about": "These values are gathered from the members' own records, and the series may have further members that aren't given here. A pair of members is compared in the methods that have both. The methods disagree on it if two put it in opposite orders, each by more than any stated margin, and it's otherwise too close to tell if one is within that margin. Signs are counted likewise. A percentage is null where the mean size is within the margin. Agreement between methods doesn't show that they're right.", "quantities": [{"quantity": "Hf 4f7/2 binding energy from the clean face's vacuum level, in eV", "methods_and_checks": ["Plane-wave PAW DFT in VASP 6.6.1, as the difference of total energies with and without a core hole, corrected on a surface for the hole's periodic images. Each functional takes the same structure, which r²SCAN+rVV10 in our DFT code relaxed, mostly from a learned potential's proposal. Each element's binding energies are tied to one measured line, so the functionals' agreement on their size shows little, and it's their changes between members that test them. The runs have a frozen core, and on our test molecules r²SCAN's 2p shifts of Al, Si, P and S were on average 6 to 7% larger than all-electron PySCF's, by up to 0.6 eV, and some metals' were off by as large a share or more. A small shift whose initial- and final-state parts nearly cancel can be off by a larger one. A member with unlike atoms of an element gives the sort that its note names. Unless the quantity names an element, that atom can be of another element from one member to the next, as the one that binds comes first. Outside metals each face has its own zero, its vacuum level, so a change of binding energy between faces includes that of their potentials, and spectra wouldn't show it as it stands. Members can differ in their site and coverage, and their own records have the known errors."], "members": [{"member": "Hf(NMe₂)₄", "note": "4f7/2 of Hf in C4H13HfN2O, bonded to 2 N and O, and to 2 O of the surface; its sort is unchecked against measurements", "r²SCAN": 20.36, "HSE06": 20.34, "PBEsol": 20.07}, {"member": "HfCp(NMe₂)₃", "note": "4f7/2 of Hf in C7H12HfNO, bonded to O, N and 5 C, and to 2 O of the surface; its sort is unchecked against measurements", "r²SCAN": 20.8, "HSE06": 20.74, "PBEsol": 20.52}], "agreement": {"margin": 0.1, "all methods": {"on_each_member's_sign": {"agree": 2, "disagree": 0}, "on_each_pair's_order": {"agree": 1, "disagree": 0}}, "HSE06 against r²SCAN": {"on_each_member's_sign": {"agree": 2, "disagree": 0}, "on_each_pair's_order": {"agree": 1, "disagree": 0}, "mean_difference": -0.04, "mean_absolute_difference_as_percent_of_the_mean_size": 0.2, "mean_absolute_difference_in_changes_between_members_as_percent_of_their_mean_size": 9.1}, "PBEsol against r²SCAN": {"on_each_member's_sign": {"agree": 2, "disagree": 0}, "on_each_pair's_order": {"agree": 1, "disagree": 0}, "mean_difference": -0.285, "mean_absolute_difference_as_percent_of_the_mean_size": 1.4, "mean_absolute_difference_in_changes_between_members_as_percent_of_their_mean_size": 2.3}}}, {"quantity": "O 1s binding energy from the clean face's vacuum level, in eV", "methods_and_checks": ["Plane-wave PAW DFT in VASP 6.6.1, as the difference of total energies with and without a core hole, corrected on a surface for the hole's periodic images. Each functional takes the same structure, which r²SCAN+rVV10 in our DFT code relaxed, mostly from a learned potential's proposal. Each element's binding energies are tied to one measured line, so the functionals' agreement on their size shows little, and it's their changes between members that test them. The runs have a frozen core, and on our test molecules r²SCAN's 2p shifts of Al, Si, P and S were on average 6 to 7% larger than all-electron PySCF's, by up to 0.6 eV, and some metals' were off by as large a share or more. A small shift whose initial- and final-state parts nearly cancel can be off by a larger one. A member with unlike atoms of an element gives the sort that its note names. Unless the quantity names an element, that atom can be of another element from one member to the next, as the one that binds comes first. Outside metals each face has its own zero, its vacuum level, so a change of binding energy between faces includes that of their potentials, and spectra wouldn't show it as it stands. Members can differ in their site and coverage, and their own records have the known errors."], "members": [{"member": "Hf(NMe₂)₄", "note": "1s of O in C4H13HfN2O, bonded to H and Hf, and to Zr of the surface; its sort is unchecked against measurements", "r²SCAN": 536.85, "HSE06": 536.86, "PBEsol": 536.84}, {"member": "HfCp(NMe₂)₃", "note": "1s of O in C7H12HfNO, bonded to H and Hf, and to Zr of the surface; its sort is unchecked against measurements", "r²SCAN": 536.73, "HSE06": 536.72, "PBEsol": 536.76}], "agreement": {"margin": 0.1, "all methods": {"on_each_member's_sign": {"agree": 2, "disagree": 0}, "on_each_pair's_order": {"agree": 0, "disagree": 0, "too_close_to_tell": 1}}, "HSE06 against r²SCAN": {"on_each_member's_sign": {"agree": 2, "disagree": 0}, "on_each_pair's_order": {"agree": 1, "disagree": 0}, "mean_difference": 0.0, "mean_absolute_difference_as_percent_of_the_mean_size": 0.0, "mean_absolute_difference_in_changes_between_members_as_percent_of_their_mean_size": 16.7}, "PBEsol against r²SCAN": {"on_each_member's_sign": {"agree": 2, "disagree": 0}, "on_each_pair's_order": {"agree": 0, "disagree": 0, "too_close_to_tell": 1}, "mean_difference": 0.01, "mean_absolute_difference_as_percent_of_the_mean_size": 0.0, "mean_absolute_difference_in_changes_between_members_as_percent_of_their_mean_size": 33.3}}}, {"quantity": "N 1s binding energy from the clean face's vacuum level, in eV", "methods_and_checks": ["Plane-wave PAW DFT in VASP 6.6.1, as the difference of total energies with and without a core hole, corrected on a surface for the hole's periodic images. Each functional takes the same structure, which r²SCAN+rVV10 in our DFT code relaxed, mostly from a learned potential's proposal. Each element's binding energies are tied to one measured line, so the functionals' agreement on their size shows little, and it's their changes between members that test them. The runs have a frozen core, and on our test molecules r²SCAN's 2p shifts of Al, Si, P and S were on average 6 to 7% larger than all-electron PySCF's, by up to 0.6 eV, and some metals' were off by as large a share or more. A small shift whose initial- and final-state parts nearly cancel can be off by a larger one. A member with unlike atoms of an element gives the sort that its note names. Unless the quantity names an element, that atom can be of another element from one member to the next, as the one that binds comes first. Outside metals each face has its own zero, its vacuum level, so a change of binding energy between faces includes that of their potentials, and spectra wouldn't show it as it stands. Members can differ in their site and coverage, and their own records have the known errors."], "members": [{"member": "Hf(NMe₂)₄", "note": "1s of N in C4H13HfN2O, bonded to 2 C and Hf, and to Zr of the surface; its sort is unchecked against measurements", "r²SCAN": 402.65, "HSE06": 402.75, "PBEsol": 402.83}, {"member": "HfCp(NMe₂)₃", "note": "1s of N in C7H12HfNO, bonded to 2 C and Hf, and to Zr of the surface; its sort is unchecked against measurements", "r²SCAN": 402.89, "HSE06": 402.98, "PBEsol": 403.07}], "agreement": {"margin": 0.1, "all methods": {"on_each_member's_sign": {"agree": 2, "disagree": 0}, "on_each_pair's_order": {"agree": 1, "disagree": 0}}, "HSE06 against r²SCAN": {"on_each_member's_sign": {"agree": 2, "disagree": 0}, "on_each_pair's_order": {"agree": 1, "disagree": 0}, "mean_difference": 0.095, "mean_absolute_difference_as_percent_of_the_mean_size": 0.0, "mean_absolute_difference_in_changes_between_members_as_percent_of_their_mean_size": 4.2}, "PBEsol against r²SCAN": {"on_each_member's_sign": {"agree": 2, "disagree": 0}, "on_each_pair's_order": {"agree": 1, "disagree": 0}, "mean_difference": 0.18, "mean_absolute_difference_as_percent_of_the_mean_size": 0.0, "mean_absolute_difference_in_changes_between_members_as_percent_of_their_mean_size": 0.0}}}, {"quantity": "C 1s binding energy from the clean face's vacuum level, in eV", "methods_and_checks": ["Plane-wave PAW DFT in VASP 6.6.1, as the difference of total energies with and without a core hole, corrected on a surface for the hole's periodic images. Each functional takes the same structure, which r²SCAN+rVV10 in our DFT code relaxed, mostly from a learned potential's proposal. Each element's binding energies are tied to one measured line, so the functionals' agreement on their size shows little, and it's their changes between members that test them. The runs have a frozen core, and on our test molecules r²SCAN's 2p shifts of Al, Si, P and S were on average 6 to 7% larger than all-electron PySCF's, by up to 0.6 eV, and some metals' were off by as large a share or more. A small shift whose initial- and final-state parts nearly cancel can be off by a larger one. A member with unlike atoms of an element gives the sort that its note names. Unless the quantity names an element, that atom can be of another element from one member to the next, as the one that binds comes first. Outside metals each face has its own zero, its vacuum level, so a change of binding energy between faces includes that of their potentials, and spectra wouldn't show it as it stands. Members can differ in their site and coverage, and their own records have the known errors."], "members": [{"member": "Hf(NMe₂)₄", "note": "1s of C in C4H13HfN2O, bonded to 3 H and N; its sort is unchecked against measurements", "r²SCAN": 290.07, "HSE06": 290.1, "PBEsol": 290.02}, {"member": "HfCp(NMe₂)₃", "note": "1s of C in C7H12HfNO, bonded to 3 H and N; its sort is unchecked against measurements", "r²SCAN": 290.21, "HSE06": 290.25, "PBEsol": 290.16}], "agreement": {"margin": 0.1, "all methods": {"on_each_member's_sign": {"agree": 2, "disagree": 0}, "on_each_pair's_order": {"agree": 1, "disagree": 0}}, "HSE06 against r²SCAN": {"on_each_member's_sign": {"agree": 2, "disagree": 0}, "on_each_pair's_order": {"agree": 1, "disagree": 0}, "mean_difference": 0.035, "mean_absolute_difference_as_percent_of_the_mean_size": 0.0, "mean_absolute_difference_in_changes_between_members_as_percent_of_their_mean_size": 7.1}, "PBEsol against r²SCAN": {"on_each_member's_sign": {"agree": 2, "disagree": 0}, "on_each_pair's_order": {"agree": 1, "disagree": 0}, "mean_difference": -0.05, "mean_absolute_difference_as_percent_of_the_mean_size": 0.0, "mean_absolute_difference_in_changes_between_members_as_percent_of_their_mean_size": 0.0}}}, {"quantity": "shift from the substrate's own line, of a surface atom that the species has changed, in eV", "methods_and_checks": ["Plane-wave PAW DFT in VASP 6.6.1, as the difference of total energies with and without a core hole, corrected on a surface for the hole's periodic images. Each functional takes the same structure, which r²SCAN+rVV10 in our DFT code relaxed, mostly from a learned potential's proposal. Each element's binding energies are tied to one measured line, so the functionals' agreement on their size shows little, and it's their changes between members that test them. The runs have a frozen core, and on our test molecules r²SCAN's 2p shifts of Al, Si, P and S were on average 6 to 7% larger than all-electron PySCF's, by up to 0.6 eV, and some metals' were off by as large a share or more. A small shift whose initial- and final-state parts nearly cancel can be off by a larger one. A member with unlike atoms of an element gives the sort that its note names. Unless the quantity names an element, that atom can be of another element from one member to the next, as the one that binds comes first. Outside metals each face has its own zero, its vacuum level, so a change of binding energy between faces includes that of their potentials, and spectra wouldn't show it as it stands. Members can differ in their site and coverage, and their own records have the known errors."], "members": [{"member": "Hf(NMe₂)₄", "note": "3d5/2 of surface Zr bonded to 6 O, and to O of the species; its own record has a doubt; its sort is unchecked against measurements. Its energy was slow to settle, probably as electrons drifted into a level that the hole pulls down, so every functional's value may include some or all of that transfer.", "HSE06": 0.35, "PBEsol": 0.27}, {"member": "HfCp(NMe₂)₃", "note": "3d5/2 of surface Zr bonded to 6 O, and to O of the species; its sort is unchecked against measurements", "r²SCAN": 0.01, "HSE06": 0.01, "PBEsol": 0.02}]}]}